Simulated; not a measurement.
{"formula": "KZnAs", "space_group": "P6_3/mmc", "property": "Seebeck coefficient against doping and temperature", "of": {"carriers": "holes"}, "method": {"name": "Boltzmann equation at a constant relaxation time, on r²SCAN's bands with spin–orbit coupling and without rVV10", "program": "The DFT code and BoltzTraP2 26.3.1", "known_error": "In our tests on 18 doped crystals with gaps under 1 eV in r²SCAN, it missed 76 measured coefficients by 24 μV/K in the median, and nine in ten by under 100. Our checks add no k-points between the lines that a note describes, so a value can occasionally be off by several times what they show, above all where many bands cross near an edge, as in a supercell."}, "notes": ["Each mass is that of one parabolic band with as many holes and the same conductivity or Seebeck coefficient. Those are of the holes alone, and count the undoped crystal's own among them.", "While one sign of carrier conducts, the coefficient depends on how the relaxation time changes with energy, and not on its length. The second set of values has scattering in proportion to the density of states, which in doped crystals missed measurements by more, nearly always falling short, and sometimes had the wrong sign.", "Doping only moves the Fermi level in the static crystal's bands, which is crude at 10²¹ per cm³. Phonon drag and polarons are left out, and whether the crystal can be so doped or so heated isn't calculated."], "caution": "Some of these results are doubtful; see the notes after them.", "values": {"net_doping_per_cm3": [1e+18, 1e+19, 1e+20, 1e+21], "seebeck_coefficient_microvolt_per_K": {"300 K": [376, 196, 96, 41], "600 K": [529, 338, 185, 76], "900 K": [565, 427, 249, 104]}, "seebeck_coefficient_with_scattering_by_density_of_states_microvolt_per_K": {"300 K": [296, 113, 11, 33], "600 K": [413, 221, 73, 58], "900 K": [106, 297, 137, 77]}, "seebeck_coefficient_by_axis_microvolt_per_K": {"a": {"300 K": [375, 196, 96, 42], "600 K": [530, 338, 186, 76], "900 K": [570, 428, 250, 104]}, "c": {"300 K": [398, 215, 81, null], "600 K": [508, 313, 136, null], "900 K": [246, 360, 174, null]}}, "conductivity_over_relaxation_time_1e18_per_ohm_m_s": {"300 K": [0.11, 0.96, 5.9, 48], "600 K": [0.069, 0.67, 5.5, 48], "900 K": [0.06, 0.56, 5.2, 47]}, "conductivity_over_relaxation_time_by_axis_1e18_per_ohm_m_s": {"a": {"300 K": [0.16, 1.4, 8.7, 71], "600 K": [0.1, 0.99, 8.2, 71], "900 K": [0.088, 0.83, 7.8, 71]}, "c": {"300 K": [0.0053, 0.05, 0.35, null], "600 K": [0.0035, 0.034, 0.26, null], "900 K": [0.0031, 0.023, 0.19, null]}}, "undoped_seebeck_coefficient_microvolt_per_K": {"600 K": -401, "900 K": -277}, "undoped_seebeck_coefficient_with_scattering_by_density_of_states_microvolt_per_K": {"600 K": -692, "900 K": -470}, "undoped_seebeck_coefficient_by_axis_microvolt_per_K": {"a": {"600 K": -373, "900 K": -255}, "c": {"600 K": -724, "900 K": -533}}, "undoped_conductivity_over_relaxation_time_1e18_per_ohm_m_s": {"600 K": 0.001, "900 K": 0.029}, "undoped_conductivity_over_relaxation_time_by_axis_1e18_per_ohm_m_s": {"a": {"600 K": 0.0014, "900 K": 0.04}, "c": {"600 K": 0.00024, "900 K": 0.007}}, "undoped_carriers_of_each_sign_per_cm3": {"600 K": 3300000000000000.0, "900 K": 1.1e+17}, "fermi_level_below_the_valence_band_top_eV": {"300 K": [-0.05, 0.02, 0.12, 0.35], "600 K": [-0.18, -0.06, 0.09, 0.35], "900 K": [-0.34, -0.16, 0.04, 0.34]}, "conductivity_mass_in_electron_masses": {"300 K": [0.26, 0.29, 0.48, 0.59], "600 K": [0.41, 0.42, 0.51, 0.59], "900 K": [0.5, 0.5, 0.54, 0.6]}, "seebeck_mass_in_electron_masses": {"300 K": [0.4, 0.43, 0.74, 1.4], "600 K": [0.66, 0.69, 0.91, 1.3], "900 K": [0.91, 0.93, 1.0, 1.3]}, "highest_power_factor_over_relaxation_time_1e10_W_per_m_K2_s": {"300 K": 9.4, "600 K": 30, "900 K": 53}, "doping_at_that_power_factor_per_cm3": {"300 K": 6e+20, "600 K": 6e+20, "900 K": 7e+20}, "seebeck_coefficient_at_that_power_factor_microvolt_per_K": {"300 K": 56, "600 K": 101, "900 K": 128}, "with_a_coefficient_of_at_least_100_microvolt_per_K": {"highest_power_factor_over_relaxation_time_1e10_W_per_m_K2_s": {"300 K": 5.0}, "doping_at_that_power_factor_per_cm3": {"300 K": 8e+19}, "seebeck_coefficient_at_that_power_factor_microvolt_per_K": {"300 K": 100}}, "gap_of_these_bands_eV": 0.83}, "structure": {"cell": {"a": 4.196, "c": 10.109}, "sites": [["K", "2a", 0, 0, 0], ["Zn", "2c", "1/3", "2/3", 0.25], ["As", "2d", "1/3", "2/3", 0.75]], "relaxed_in": "r²SCAN+rVV10", "starting_structure": "a measured one from the Crystallography Open Database"}, "ground_state": {"method": "r²SCAN+rVV10", "program": "dft", "energy_above_hull_meV_per_atom": 0, "magnetic_order": "none"}, "notes_on_the_results": {"notes": ["The undoped crystal's own electrons and holes change the coefficient by 10 μV/K or more up to 10¹⁸ per cm³ at 900 K, and the second set's often at heavier doping and lower temperature too. Those values hang on the gap, and on giving electrons and holes the same relaxation time. r²SCAN usually makes a gap too narrow. HSE06 gives these bands a gap of 1.15 eV.", "The bands have a gap of 0.83 eV, against a gap of 0.91 eV without spin–orbit coupling.", "Within 0.3 eV of their top, the valence bands have maxima at Γ (one valley) and at Γ (one valley, 0.17 eV lower).", "The sums count the calculated bands' states within 1.2 eV of the band edges, with BoltzTraP2's limit on the Fermi function's argument (fd._FD_XMAX) set to 60. For the second set, our script finds the mean squared velocity at each energy in bins of 0.005 meV, on up to eight randomly shifted k-meshes.", "BoltzTraP2 interpolated the bands from 103 k-points that symmetry leaves distinct, and misses further points near the edges by about 1 meV. The crystal's lattice planes lie up to 10.1 Å apart, so each k-point near a band edge was put on a line of 16 across the zone, at right angles to those planes. As a check, the sums were repeated with lines of half as many, and with a Fourier series that is smoother from one line to the next, each time with other random shifts. That changes the given tables of Seebeck coefficients and conductivities by 5% or less, with a coefficient's size taken as at least 86 μV/K and at most 500. Any that it changes by over 5%, or doesn't give, is null, as is an axis's coefficient wherever its conductivity is. So is any mass or power factor that rests on one, or itself changes by over 10%, or whose best doping isn't settled.", "The undoped values hang on the gap, and the coefficient above all on the assumption that electrons and holes have the same relaxation time. At 600 K they hold only for a perfect crystal, since a real one's defects can outnumber so few carriers. At 300 K so few carriers cross the gap that they aren't given.", "The values without an axis are for grains of all orientations side by side. It can conduct under 5% as well along c as it does at best, so the coefficient there is of little use, and a few carriers of the other sign can set it.", "The highest power factor is sought among the dopings of 10¹⁷ to 10²¹ per cm³ that give the coefficient the carriers' own sign, and leave the Fermi level within 0.5 eV of the gap. At 300 K its coefficient is under 100 μV/K in size, so the carriers' own conduction of heat would leave a poor thermoelectric.", "The remaining notes are on the crystal's structure and ground state.", "At its size, the gap in r²SCAN+rVV10 is typically 20 to 40% too narrow, by our tests, and can be under half the real one."]}, "run_times": {"this_property": ["r²SCAN single point, 2 runs (6 atoms): 6 s (108 k-points) and 9 s (324 k-points) on 4 vCPUs (AMD EPYC).", "r²SCAN single point with band energies, 2 runs (6 atoms, 192 k-points): 5 s (bands at 3 k-points) and 15 s (bands at 104 k-points) on 4 vCPUs (AMD EPYC).", "r²SCAN+SOC single point with band energies, 2 runs (6 atoms, 147 k-points): 10 s (bands at 36 k-points) and 11 s (bands at 35 k-points) on 16 vCPUs (AMD EPYC).", "r²SCAN+SOC single point with band energies, 2 runs (6 atoms, 147 k-points): 13 s (bands at 9 k-points) and 16 s (bands at 13 k-points) on 4 vCPUs (AMD EPYC).", "r²SCAN+SOC single point with band energies (6 atoms, 147 k-points, bands at 44 k-points): 29 s on 4 vCPUs (Intel Xeon).", "BoltzTraP2, band interpolation and Boltzmann transport, 3 runs (6 atoms, 6 bands): from 15 s (87 irreducible k-points) to 28 s (103 irreducible k-points) on 4 vCPUs (AMD EPYC), summing to 59 s.", "BoltzTraP2, band interpolation and search for valleys (6 atoms, 6 bands, 65 irreducible k-points): 10 s on 4 vCPUs (AMD EPYC).", "Together these used 16 vCPU-minutes."]}}